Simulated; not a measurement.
{"formula": "GaTeCl", "space_group": "Pnnm", "property": "electric field gradients and quadrupole couplings", "method": {"name": "r²SCAN+rVV10", "program": "dft", "known_error": "In our tests on 74 crystals, 83 quadrupole couplings of various elements lay typically 10% from the measured ones, and within 25% four times in five, though small ones can be far off."}, "notes": ["The gradients are for atoms at rest. Vzz is the tensor's principal value of largest size. A coupling is the size of eQVzz/h, for the isotope's tabulated quadrupole moment Q (Stone, IAEA, INDC(NDS)-0833, 2021).", "Spin–orbit coupling is left out, which can move the gradients at and beside Te. In our tests it moved some heavy elements' by next to nothing, and Bi's in Bi₂Se₃ by over half.", "The remaining notes are on the crystal's structure and ground state.", "The gap in r²SCAN+rVV10 is typically 20 to 30% too narrow, by our tests.", "With spin–orbit coupling a gap in r²SCAN+rVV10 is usually too narrow, so it needn't be nearer the real one than the gap without."], "caution": "The crystal's structure or ground state is in some doubt; see the notes after the results.", "values": {"sites": {"Ga": {"Vzz_1e21_V_per_m2": 1.57, "asymmetry": 0.23, "isotope": "69Ga", "quadrupole_coupling_size_MHz": 6.49, "highest_NQR_line_MHz": 3.27}, "Te": {"Vzz_1e21_V_per_m2": -21.4, "asymmetry": 0.1}, "Cl": {"Vzz_1e21_V_per_m2": 17.1, "asymmetry": 0.0, "Vzz_axis": "towards a neighbouring Ga", "isotope": "35Cl", "quadrupole_coupling_size_MHz": 33.9, "highest_NQR_line_MHz": 16.9}}}, "structure": {"cell": {"a": 5.847, "b": 14.401, "c": 4.086}, "sites": [["Ga", "4g", 0.0168, 0.1875, 0], ["Te", "4g", 0.2417, 0.3455, 0], ["Cl", "4g", 0.2622, 0.0727, 0]], "relaxed_in": "r²SCAN+rVV10", "starting_structure": "a measured one from the Crystallography Open Database"}, "ground_state": {"method": "r²SCAN+rVV10", "program": "dft", "energy_above_hull_meV_per_atom": 0, "magnetic_order": "none"}, "notes_on_the_results": {"notes": ["Among the atoms of Cl, Vzz lies along 2 different directions.", "By Löwdin's projections, Cl's p orbital along the axis of Vzz holds 1.61 electrons, and the two across it 1.91 each on average. These counts move charge from anions to cations, so they compare only between sites with like neighbours, and to about 0.03 electron. In our tests such counts followed large changes of a gradient, but not always those of about 10%.", "The remaining notes are on the crystal's structure and ground state.", "Learned potentials relaxed some other structures of this formula and put them higher, and DFT didn't calculate them, so one may still be lower."]}, "run_times": {"this_property": ["r²SCAN+rVV10 single point with electric field gradients (12 atoms, 112 k-points): 20 s on 4 vCPUs (AMD EPYC).", "r²SCAN+rVV10 single point (12 atoms, 112 k-points): 31 s on 4 vCPUs (AMD EPYC).", "Together these used 3.4 vCPU-minutes."]}}